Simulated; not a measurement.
{"series": "surface segregation, as the face changes (dopant: In; its sublattice: cation sites; crystal: GaAs; cover: none)", "what_changes": "the face", "about": "These values are gathered from the members' own records, and the series may have further members that aren't given here. A pair of members is compared in the methods that have both. The methods disagree on it if two put it in opposite orders, each by more than any stated margin, and it's otherwise too close to tell if one is within that margin. Signs are counted likewise. A percentage is null where the mean size is within the margin. Agreement between methods doesn't show that they're right.", "quantities": [{"quantity": "the segregation energy from a deep layer to the lowest site in the outermost layer of the atoms that it replaces, with any cover left in place, in eV", "methods_and_checks": ["Plane-wave PAW DFT on slabs in the DFT code, with no zero-point terms. The structures were relaxed with r²SCAN+rVV10, and any other method is a single point on those. This sort of step missed our check against measurements. Against 6 measured segregation enthalpies on Si(001) and Ge(001), r²SCAN+rVV10 was off by 0.29 eV on average (53% of their mean size), and too low in 4. On the same structures the error was 0.30 eV (53%) in HSE06-D3(BJ), 0.26 eV (47%) in rev-vdW-DF2, 0.28 eV (51%) in RPBE. Of 9 differences over 0.3 eV between those cases, r²SCAN+rVV10 had the right sign in 8, and was off by 0.39 eV (72%) on average. The references are all one laboratory's, from growth that may not have reached equilibrium, and no compound was checked. RPBE has no dispersion term, so can put a state that dispersion binds, as it does a large adsorbed molecule, far too high. The methods' agreement is therefore also counted without it. "], "members": [{"member": "(001)-c(4×4)α", "r²SCAN+rVV10": -0.19, "HSE06-D3(BJ)": -0.17, "rev-vdW-DF2": -0.21, "RPBE": -0.2}, {"member": "(001)-c(4×4)β", "r²SCAN+rVV10": -0.26, "HSE06-D3(BJ)": -0.25, "rev-vdW-DF2": -0.22, "RPBE": -0.22, "ωB97M-V": -0.26}, {"member": "(001)-β2(2×4)", "r²SCAN+rVV10": -0.14, "HSE06-D3(BJ)": -0.11, "rev-vdW-DF2": -0.16, "RPBE": -0.19, "ωB97M-V": -0.11}, {"member": "(110)", "r²SCAN+rVV10": -0.22, "HSE06-D3(BJ)": -0.2, "rev-vdW-DF2": -0.22, "RPBE": -0.24, "ωB97M-V": -0.16}, {"member": "(111)A-2×2", "r²SCAN+rVV10": -0.14, "HSE06-D3(BJ)": -0.14, "rev-vdW-DF2": -0.13, "RPBE": -0.1, "ωB97M-V": -0.08}, {"member": "(111)B-2×2", "r²SCAN+rVV10": -0.19, "HSE06-D3(BJ)": -0.18, "rev-vdW-DF2": -0.17, "RPBE": -0.17, "ωB97M-V": -0.19}], "agreement": {"margin": 0.03, "all methods but RPBE": {"on_each_member's_sign": {"agree": 6, "disagree": 0}, "on_each_pair's_order": {"agree": 7, "disagree": 0, "too_close_to_tell": 8}}, "all methods": {"on_each_member's_sign": {"agree": 6, "disagree": 0}, "on_each_pair's_order": {"agree": 5, "disagree": 0, "too_close_to_tell": 10}}, "HSE06-D3(BJ) against r²SCAN+rVV10": {"on_each_member's_sign": {"agree": 6, "disagree": 0}, "on_each_pair's_order": {"agree": 10, "disagree": 0, "too_close_to_tell": 5}, "mean_difference": 0.015, "mean_absolute_difference_as_percent_of_the_mean_size": 7.9, "mean_absolute_difference_in_changes_between_members_as_percent_of_their_mean_size": 22.6}, "rev-vdW-DF2 against r²SCAN+rVV10": {"on_each_member's_sign": {"agree": 6, "disagree": 0}, "on_each_pair's_order": {"agree": 8, "disagree": 0, "too_close_to_tell": 7}, "mean_difference": 0.005, "mean_absolute_difference_as_percent_of_the_mean_size": 9.6, "mean_absolute_difference_in_changes_between_members_as_percent_of_their_mean_size": 51.2}, "ωB97M-V against r²SCAN+rVV10": {"on_each_member's_sign": {"agree": 5, "disagree": 0}, "on_each_pair's_order": {"agree": 8, "disagree": 0, "too_close_to_tell": 2}, "mean_difference": 0.03, "mean_absolute_difference_as_percent_of_the_mean_size": 15.8, "mean_absolute_difference_in_changes_between_members_as_percent_of_their_mean_size": 56.3}, "RPBE against r²SCAN+rVV10": {"on_each_member's_sign": {"agree": 6, "disagree": 0}, "on_each_pair's_order": {"agree": 6, "disagree": 0, "too_close_to_tell": 9}, "mean_difference": 0.00333, "mean_absolute_difference_as_percent_of_the_mean_size": 15.8, "mean_absolute_difference_in_changes_between_members_as_percent_of_their_mean_size": 78.6}}}, {"quantity": "the segregation energy from a deep layer to the lowest site in the second outermost layer of the atoms that it replaces, with any cover left in place, in eV", "methods_and_checks": ["Plane-wave PAW DFT on slabs in the DFT code, with no zero-point terms. The structures were relaxed with r²SCAN+rVV10, and any other method is a single point on those. This sort of step missed our check against measurements. Against 6 measured segregation enthalpies on Si(001) and Ge(001), r²SCAN+rVV10 was off by 0.29 eV on average (53% of their mean size), and too low in 4. On the same structures the error was 0.30 eV (53%) in HSE06-D3(BJ), 0.26 eV (47%) in rev-vdW-DF2, 0.28 eV (51%) in RPBE. Of 9 differences over 0.3 eV between those cases, r²SCAN+rVV10 had the right sign in 8, and was off by 0.39 eV (72%) on average. The references are all one laboratory's, from growth that may not have reached equilibrium, and no compound was checked. RPBE has no dispersion term, so can put a state that dispersion binds, as it does a large adsorbed molecule, far too high. The methods' agreement is therefore also counted without it. "], "members": [{"member": "(001)-c(4×4)α", "r²SCAN+rVV10": -0.18, "HSE06-D3(BJ)": -0.17, "rev-vdW-DF2": -0.16, "RPBE": -0.16}, {"member": "(001)-c(4×4)β", "r²SCAN+rVV10": -0.05, "HSE06-D3(BJ)": -0.04, "rev-vdW-DF2": -0.03, "RPBE": -0.03, "ωB97M-V": -0.05}, {"member": "(001)-β2(2×4)", "r²SCAN+rVV10": -0.16, "HSE06-D3(BJ)": -0.15, "rev-vdW-DF2": -0.15, "RPBE": -0.14, "ωB97M-V": -0.14}, {"member": "(110)", "r²SCAN+rVV10": -0.11, "HSE06-D3(BJ)": -0.09, "rev-vdW-DF2": -0.13, "RPBE": -0.15, "ωB97M-V": -0.1}, {"member": "(111)A-2×2", "r²SCAN+rVV10": -0.11, "HSE06-D3(BJ)": -0.09, "rev-vdW-DF2": -0.09, "RPBE": -0.08, "ωB97M-V": -0.1}, {"member": "(111)B-2×2", "r²SCAN+rVV10": -0.07, "HSE06-D3(BJ)": -0.07, "rev-vdW-DF2": -0.07, "RPBE": -0.07, "ωB97M-V": -0.08}], "agreement": {"margin": 0.03, "all methods but RPBE": {"on_each_member's_sign": {"agree": 5, "disagree": 0, "too_close_to_tell": 1}, "on_each_pair's_order": {"agree": 8, "disagree": 0, "too_close_to_tell": 7}}, "all methods": {"on_each_member's_sign": {"agree": 5, "disagree": 0, "too_close_to_tell": 1}, "on_each_pair's_order": {"agree": 8, "disagree": 0, "too_close_to_tell": 7}}, "HSE06-D3(BJ) against r²SCAN+rVV10": {"on_each_member's_sign": {"agree": 6, "disagree": 0}, "on_each_pair's_order": {"agree": 10, "disagree": 0, "too_close_to_tell": 5}, "mean_difference": 0.0117, "mean_absolute_difference_as_percent_of_the_mean_size": 10.3, "mean_absolute_difference_in_changes_between_members_as_percent_of_their_mean_size": 14.1}, "rev-vdW-DF2 against r²SCAN+rVV10": {"on_each_member's_sign": {"agree": 5, "disagree": 0, "too_close_to_tell": 1}, "on_each_pair's_order": {"agree": 9, "disagree": 0, "too_close_to_tell": 6}, "mean_difference": 0.00833, "mean_absolute_difference_as_percent_of_the_mean_size": 13.2, "mean_absolute_difference_in_changes_between_members_as_percent_of_their_mean_size": 29.3}, "ωB97M-V against r²SCAN+rVV10": {"on_each_member's_sign": {"agree": 5, "disagree": 0}, "on_each_pair's_order": {"agree": 6, "disagree": 0, "too_close_to_tell": 4}, "mean_difference": 0.006, "mean_absolute_difference_as_percent_of_the_mean_size": 10.0, "mean_absolute_difference_in_changes_between_members_as_percent_of_their_mean_size": 26.9}, "RPBE against r²SCAN+rVV10": {"on_each_member's_sign": {"agree": 5, "disagree": 0, "too_close_to_tell": 1}, "on_each_pair's_order": {"agree": 9, "disagree": 0, "too_close_to_tell": 6}, "mean_difference": 0.00833, "mean_absolute_difference_as_percent_of_the_mean_size": 19.1, "mean_absolute_difference_in_changes_between_members_as_percent_of_their_mean_size": 44.6}}}]}